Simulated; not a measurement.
{"formula": "NaLiMnSe2", "space_group": "P3m1", "property": "altermagnetism and spin splitting", "method": {"name": "r²SCAN", "program": "dft", "known_error": "Its classing of a given order agreed with a second analysis for all 137 antiferromagnets in our tests, so it is as sure as the calculated order and structure."}, "notes": ["These values belong to the calculated collinear order, which may well not be the real one, and another order would have others.", "The remaining notes are on the crystal's structure and ground state.", "r²SCAN can choose the wrong magnetic order, or give one to a crystal that really has none."], "caution": "The crystal's structure or ground state is in some doubt; see the notes after the results.", "values": {"is_altermagnet": false, "largest_spin_moment_within_a_sphere_μB": 4.24}, "structure": {"cell": {"a": 4.216, "c": 7.062}, "sites": [["Na", "1a", 0, 0, 0], ["Li", "1b", "1/3", "2/3", 0.3281], ["Mn", "1c", "2/3", "1/3", 0.593], ["Se", "1b", "1/3", "2/3", 0.7143], ["Se", "1c", "2/3", "1/3", 0.2394]], "relaxed_in": "r²SCAN", "starting_structure": "a calculated one, made by putting other elements into a structure from the Materials Project or the Crystallography Open Database and relaxing it with the learned potential PET-OMat"}, "ground_state": {"method": "r²SCAN", "program": "dft", "energy_above_hull_meV_per_atom": 0, "magnetic_order": "antiferromagnetic"}, "notes_on_the_results": {"notes": ["In the calculated order, spins are opposed in 2/3 of the Mn–Mn pairs at 4.22 Å. The real crystal's pattern can be another.", "It isn't an altermagnet, since a translation takes one spin's atoms to the other's, which makes the two spins' bands the same at every k-point. None of the orders that were searched is one.", "The remaining notes are on the crystal's structure and ground state.", "A non-collinear magnetic order, of which none was calculated, is likely to be lower.", "Without a U, the gap in r²SCAN of a compound with moments on an open d shell can be several times too narrow."]}}